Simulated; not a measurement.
{"property": "XPS core-level shifts at a defect", "host": "Hf₀.₅Zr₀.₅O₂ in hafnia's polar orthorhombic form, with Hf and Zr in alternate (001) planes", "formula": "HfZrO4", "space_group": "Pc", "defect": "Ta on a site of Hf next to a vacancy of Zr", "symbol": "Ta_Hf–v_Zr(-3)", "charge": -3, "series": ["Core-level shifts of Ta in Hf₀.₅Zr₀.₅O₂ in hafnia's polar orthorhombic form, with Hf and Zr in alternate (001) planes", "Core-level shifts of the host's atoms around a guest on a site of Hf next to a vacancy of Zr in Hf₀.₅Zr₀.₅O₂ in hafnia's polar orthorhombic form, with Hf and Zr in alternate (001) planes"], "method": "Every value is calculated by DFT, and not measured, in the plane-wave PAW program VASP 6.6.1. The cell has 144 sites, on a lattice from r²SCAN in our DFT code, with one mean-value k-point, a cutoff of 410 eV and the PAW files Hf_sv_GW, O, Ta_pv and Zr_sv. The start is the lowest state of this charge in an earlier search of many sites, shapes and spins, in r²SCAN and HSE06. Its relaxation is in the meta-GGA r²SCAN, as a closed shell. That state's bonds, charges and core levels are used to choose at most three atoms, within 5.5 Å of the defect. On that structure, r²SCAN, the screened hybrid HSE06 and the GGA PBEsol give each one's binding energy as the difference of two total energies (ΔSCF), without and with a whole core hole. Its electron leaves the cell, the valence electrons relax, and the atoms and the other core electrons are held. The hole has no spin, and there is no spin–orbit coupling. Such an energy holds a constant of the PAW file, so only its shift is given, from a reference in the same supercell. Our own code aligns each cell with the perfect one by its far atoms' core levels, and takes out the potential of a charged defect's images, as Kumagai and Oba's point charges (Phys. Rev. B 89, 195205) in the crystal's calculated static permittivity. Bader charges are from critic2, with the smooth valence density summed in the whole density's basins, so they can differ from all-electron ones. The warm-ups start from neutral atoms' density, which in a charged cell draws a harmless warning from VASP's mixer (BRMIX).", "definitions": "A positive shift is to a higher binding energy. It's that between two peaks of one sample, with one Fermi level, in the limit of few defects. A defect that moves the Fermi level also moves all the peaks together, which isn't counted. A charged defect's own potential is counted, with no screening by free carriers or by a nearby defect of the other sign. The initial-state part is from the Kohn–Sham core level in the ground state, and the screening part is the rest, which is negative where the electrons screen the hole better than at the reference. The final state is the one that an SCF with a closed shell reached, and there are no satellites, widths or intensities. Few atoms lie beside a dilute defect, so a shift doesn't show that its peak could be seen. A small v is a vacancy.", "lab_check": "This method missed its lab check, whose mark was a mean miss of 25%. On 36 shifts of a host's atom with one or two known bonds changed, r²SCAN's mean miss was 0.63 eV, or 56% of the measured shifts' mean size (59% in HSE06 and 52% in PBEsol). Of the 34 that were measured at 0.3 eV or more, it gave 33 the right sign and 1 almost no shift, but it gave the smaller shift of Si–H in silicon the wrong sign. All are lines of O, C, Si, Ge or As, so no metal's line was checked, and none was measured at a lone defect in a bulk crystal. They are of the same bond at a surface, at an interface or in a film, where its strain, screening and charge differ. Our shift was too large in 13 of the 14 where our defect was charged (mostly O–H), and too small in 15 of the 22 where it was neutral. On 6 shifts between two forms of a guest, mostly in heavily doped or implanted samples, r²SCAN's mean miss was 2.55 eV (89%), with every sign right. Most of that miss is from two shifts in SiO₂ between forms of opposite charge, which it made about 2.5 times too large.", "known_error": "In our tests in r²SCAN, a cell about twice as large moved 35 shifts at 16 charged defects by a mean 0.02 eV (1.5% of their mean size) and at most 0.08, and 12 shifts at 6 neutral ones by a mean 0.04 eV (6%) and at most 0.15, at a deep defect in silicon. A cutoff of 600 eV with harder PAW files for the light elements moved 20 shifts by a mean 0.01 eV (0.7%). Like atoms' core levels in the perfect cells differ by up to 0.04 eV, and mostly by under 0.01, so a shift of under 0.1 eV means little. Searching 61 defects again, with three times the random moves, found a lower state at 7 of their 183 stable charges (4%).", "notes": ["In our test on one pair of gas molecules, the frozen core of this PAW file for Ta made the Ta 4f shift 16% larger than all-electron ΔSCF's in PySCF."], "lines": [{"line": "Ta 4f", "atom": "Ta1", "which": "the defect's own Ta", "neighbours_in_r²SCAN": "7 O at 1.83 to 2.24 Å", "Bader_charge_in_r²SCAN_e": 2.9, "against": "the line of Ta_Hf(+1) in the same crystal", "shift_eV": {"r²SCAN": -0.85, "HSE06": -0.89, "PBEsol": -0.83}, "agreement_between_methods": "The three methods agree on the sign. They span 0.06 eV, or 7% of their mean size.", "parts_in_r²SCAN_eV": {"initial_state": -0.89, "screening": 0.04}, "alignment_and_images_included_in_r²SCAN_eV": -0.74, "reference_sites_in_r²SCAN": [{"neighbours": "7 O at 1.93 to 2.21 Å", "Bader_charge_e": 2.94}]}, {"line": "O 1s", "atom": "O2", "which": "the O whose bonds the defect changes most, or one of several such, which is on or near a site of its own, 1.8 Å from the nearest part of the defect", "neighbours_in_r²SCAN": "1 Ta at 1.83 Å and 1 Hf at 2.09 Å", "Bader_charge_in_r²SCAN_e": -1.15, "against": "the line of O on the same kind of site in the perfect crystal", "shift_eV": {"r²SCAN": -0.39, "HSE06": -0.42, "PBEsol": -0.38}, "shift_from_the_mean_line_of_all_its_sites_eV": {"r²SCAN": -0.61, "HSE06": -0.66, "PBEsol": -0.61}, "agreement_between_methods": "The three methods agree on the sign. They span 0.04 eV, or 10% of their mean size.", "parts_in_r²SCAN_eV": {"initial_state": -0.21, "screening": -0.18}, "alignment_and_images_included_in_r²SCAN_eV": -0.65, "reference_sites_in_r²SCAN": [{"share": 0.25, "neighbours": "2 Hf at 2.12 to 2.24 Å and 2 Zr at 2.15 to 2.26 Å", "Bader_charge_e": -1.34, "shift_from_the_mean_eV": 0.21}, {"share": 0.25, "neighbours": "2 Hf at 2.13 to 2.25 Å and 2 Zr at 2.13 to 2.26 Å", "Bader_charge_e": -1.34, "shift_from_the_mean_eV": 0.23}, {"is_this_atom's": true, "share": 0.25, "neighbours": "2 Hf at 2.04 to 2.13 Å and 1 Zr at 2.17 Å", "Bader_charge_e": -1.32, "shift_from_the_mean_eV": -0.22}, {"share": 0.25, "neighbours": "2 Zr at 2.04 to 2.16 Å and 1 Hf at 2.13 Å", "Bader_charge_e": -1.32, "shift_from_the_mean_eV": -0.22}]}, {"line": "O 1s", "atom": "O7", "which": "of the O at and around the defect, the one with the largest initial-state shift, which is on or near a site of its own, 2.2 Å from the nearest part of the defect", "neighbours_in_r²SCAN": "1 Hf at 1.97 Å and 1 Zr at 1.97 Å", "Bader_charge_in_r²SCAN_e": -1.21, "against": "the line of O on the same kind of site in the perfect crystal", "shift_eV": {"r²SCAN": -1.28, "HSE06": -1.34, "PBEsol": -1.23}, "shift_from_the_mean_line_of_all_its_sites_eV": {"r²SCAN": -1.5, "HSE06": -1.57, "PBEsol": -1.45}, "agreement_between_methods": "The three methods agree on the sign. They span 0.11 eV, or 9% of their mean size.", "parts_in_r²SCAN_eV": {"initial_state": -1.17, "screening": -0.11}, "alignment_and_images_included_in_r²SCAN_eV": -0.65, "reference_sites_in_r²SCAN": [{"share": 0.25, "neighbours": "2 Hf at 2.12 to 2.24 Å and 2 Zr at 2.15 to 2.26 Å", "Bader_charge_e": -1.34, "shift_from_the_mean_eV": 0.21}, {"share": 0.25, "neighbours": "2 Hf at 2.13 to 2.25 Å and 2 Zr at 2.13 to 2.26 Å", "Bader_charge_e": -1.34, "shift_from_the_mean_eV": 0.23}, {"share": 0.25, "neighbours": "2 Hf at 2.04 to 2.13 Å and 1 Zr at 2.17 Å", "Bader_charge_e": -1.32, "shift_from_the_mean_eV": -0.22}, {"is_this_atom's": true, "share": 0.25, "neighbours": "2 Zr at 2.04 to 2.16 Å and 1 Hf at 2.13 Å", "Bader_charge_e": -1.32, "shift_from_the_mean_eV": -0.22}]}], "structure_in_r²SCAN": {"shape": "One Ta lies on a 7-fold site of Hf, with 7 O at 1.83 to 2.24 Å. A 7-fold site of Zr is empty, 3.72 Å from the Ta.", "largest_force_eV_per_Å": 0.03, "triplet_above_the_closed_shell_at_this_structure_and_k_point_eV": 4.4, "nearest_and_most_shifted_atoms": {"columns": "atom, x, y and z (Å from the defect's middle), Bader charge (e), and initial-state shift (eV; Hf 4f, O 1s, Ta 4f and Zr 3d) from its own site in the perfect crystal, or for one of the defect's own atoms from its reference", "rows": ["Ta1 0.171 -1.335 1.285 +2.90 -0.89", "O2 -0.765 0.189 0.877 -1.15 -0.21", "O3 1.868 -0.399 0.658 -1.29 -0.10", "O4 -1.160 -2.314 2.510 -1.32 -0.10", "O5 0.640 -0.431 3.077 -1.30 -0.10", "O6 1.152 -2.677 0.027 -1.33 -0.13", "O7 0.774 -0.442 -2.073 -1.21 -1.17", "O8 1.421 -2.721 2.508 -1.33 -0.24", "O9 -1.393 -2.321 0.029 -1.34 -0.25", "O10 1.363 2.372 0.044 -1.26 -1.13", "O11 -2.024 0.229 -2.159 -1.23 -0.98", "O12 -1.468 2.761 0.088 -1.28 -0.94", "O13 -1.394 2.885 -2.673 -1.29 -1.09", "O14 1.566 2.510 -2.682 -1.26 -0.93", "Hf15 -2.407 1.350 -3.769 +2.65 -0.57", "Hf16 0.161 3.603 1.174 +2.64 -0.49", "Zr17 2.385 -1.282 -1.301 +2.63 -0.61", "Zr18 -2.770 -1.313 -1.287 +2.62 -0.72"]}, "references": {"Ta_Hf(+1)": "One Ta lies on a 7-fold site of Hf, with 7 O at 1.93 to 2.21 Å."}, "primitive_cell_Å": ["0.0000 5.0511 0.0000", "-0.0077 0.0000 5.0781", "5.2654 0.0000 -0.0080"], "supercell_matrix": [[-2, 1, -1], [1, -2, -1], [-1, -2, 1]], "nearest_image_Å": 12.5}, "run_times": ["r²SCAN relaxation in VASP, with core levels and a triplet's single point, 2 runs (143 to 144 atoms): 846 to 1,055 s each on 16 vCPUs (Intel Xeon).", "r²SCAN relaxation of the perfect cell in VASP, with core levels (144 atoms): 748 s on 16 vCPUs (AMD EPYC).", "r²SCAN single point in VASP, and its Bader charges in critic2, 3 runs (143 to 144 atoms): 243 to 354 s each on 16 vCPUs (AMD EPYC).", "r²SCAN single points without a core hole and with each, in VASP, from a semilocal warm-up, 3 runs (143 to 144 atoms): 476 to 1,071 s each on 16 vCPUs (AMD EPYC).", "HSE06 single point without a core hole, in VASP, from a semilocal warm-up, 3 runs (143 to 144 atoms): 1,276 to 1,726 s each on 16 vCPUs (AMD EPYC, Intel Xeon).", "HSE06 single point with a core hole, in VASP, from a semilocal warm-up, 8 runs (143 to 144 atoms): 953 to 1,818 s each on 16 vCPUs (AMD EPYC, Intel Xeon).", "PBEsol single points without a core hole and with each, in VASP, from a semilocal warm-up, 3 runs (143 to 144 atoms): 362 to 518 s each on 16 vCPUs (AMD EPYC, Intel Xeon).", "PBEsol single point without a core hole, in VASP, from a semilocal warm-up (144 atoms): 122 s on 16 vCPUs (AMD EPYC)."]}